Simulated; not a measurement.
{"material": "amorphous Zr₅₄Hf₂₇Al₁₉ oxide", "nominal_atomic_percent": {"Al": 6.54, "Hf": 9.29, "O": 65.58, "Zr": 18.59}, "how_its_cells_were_made": "The learned potential PET-MAD-S 1.6 cooled 6 melts of about 98 atoms (starting temperature 4000 to 4500 K) at 89 to 300 K/ps, with its pressure corrected to DFT's, to 45% of their starting temperature, and then to 300 K in a few ps. VASP, in r²SCAN+rVV10 without spin, then relaxed each glass's atoms and volume at 0 K. Springs kept the hot anions from pairing. So fast a quench leaves more disorder than a real glass has, and the composition may really crystallise or unmix.", "cell": "Number 3 of 6. One cell's values scatter about the glass's.", "atoms_in_the_cell": {"Al": 6, "Hf": 9, "O": 63, "Zr": 18}, "structure": {"method": "A learned potential's quench, last relaxed in r²SCAN+rVV10 by our DFT code.", "cubic_cell_side_angstrom": 10.5, "positions_angstrom": {"Al": [[10.39, 4.62, 1.82], [3.6, 6.96, 0.8], [3.04, 8.05, 8.31], [2.56, 10.3, 4.65], [0.44, 10.25, 2.63], [1.76, 3.28, 0.71]], "Hf": [[5.47, 1.16, 5.26], [1.95, 2.68, 4.06], [9.05, 5.23, 9.07], [7.11, 3.19, 7.7], [2.58, 0.8, 7.43], [6.05, 6.78, 9.25], [7.2, 3.89, 1.0], [0.57, 8.14, 5.95], [10.39, 8.73, 9.92]], "O": [[9.98, 8.8, 7.87], [3.13, 8.57, 1.54], [7.12, 5.56, 2.77], [6.89, 9.5, 2.27], [5.96, 1.93, 8.82], [1.21, 3.59, 2.37], [0.81, 9.85, 0.99], [0.29, 4.28, 0.12], [1.59, 4.09, 5.46], [8.06, 3.54, 9.67], [1.84, 8.31, 9.62], [6.26, 3.28, 2.89], [3.7, 9.69, 8.78], [7.0, 6.85, 5.68], [3.77, 7.52, 6.74], [6.94, 1.72, 1.12], [9.39, 9.57, 5.63], [10.3, 6.02, 2.85], [10.43, 2.24, 4.53], [8.75, 2.11, 7.13], [8.47, 4.64, 7.24], [4.68, 0.21, 6.79], [3.12, 1.42, 5.33], [9.53, 6.9, 5.95], [3.75, 3.3, 3.22], [8.97, 3.59, 1.97], [7.65, 10.23, 7.6], [9.29, 0.42, 2.67], [5.58, 7.51, 3.33], [4.89, 0.71, 3.35], [6.64, 9.49, 10.08], [1.7, 6.79, 4.83], [1.82, 9.74, 6.17], [1.59, 7.01, 7.48], [3.07, 4.74, 7.9], [10.27, 6.71, 9.72], [6.45, 9.47, 5.22], [0.73, 8.81, 3.65], [7.54, 5.86, 0.21], [7.43, 1.19, 4.52], [5.2, 3.76, 0.57], [4.53, 0.15, 0.86], [5.45, 7.31, 0.73], [2.63, 1.79, 0.84], [5.88, 4.89, 8.5], [3.75, 9.08, 4.29], [4.51, 5.64, 5.11], [5.89, 2.85, 6.15], [8.86, 8.5, 0.82], [0.32, 4.62, 8.09], [9.29, 0.17, 9.71], [8.82, 4.1, 4.8], [5.96, 8.22, 7.75], [0.78, 1.79, 7.03], [1.75, 6.5, 0.88], [3.34, 2.0, 8.72], [8.42, 7.83, 3.48], [2.82, 4.36, 10.38], [7.96, 6.93, 8.5], [1.23, 0.17, 8.88], [1.76, 0.67, 3.33], [3.81, 6.8, 9.46], [3.55, 6.06, 2.41]], "Zr": [[7.32, 7.39, 1.75], [8.67, 2.46, 3.63], [10.2, 3.5, 6.45], [1.56, 7.1, 2.81], [1.58, 5.77, 9.37], [4.81, 2.02, 1.78], [9.79, 0.44, 7.75], [8.11, 9.76, 4.07], [4.81, 9.29, 2.5], [7.98, 8.27, 7.02], [2.62, 10.28, 0.05], [5.8, 10.4, 8.51], [7.91, 10.49, 0.68], [5.02, 5.04, 3.29], [4.28, 3.66, 9.14], [8.44, 6.06, 4.5], [5.2, 7.82, 5.4], [2.77, 5.67, 6.21]]}}, "density": {"method": "The volume that VASP's r²SCAN+rVV10 gave after the learned potential's quench.", "known_error": "It was 4% from the measured density (root mean square) in 45 oxide glasses and dense films.", "g_per_cm3": 6.34}, "thermal_conductivity": {"method": "Calculated by the harmonic theory of Allen and Feldman, in r²SCAN+rVV10 without spin, by our plane-wave PAW DFT code. That relaxed the cell's atoms again at its volume, to 0.003 eV/Å, and found its force constants by perturbation theory, at 500 eV and Γ. They were interpolated to 4×4×4 wavevectors, with the long-ranged forces of the Born charges. A mode's diffusivity sums its couplings to the others by the heat flux, and we gave that sum's delta function a Gaussian's standard deviation of 1.2 meV, which is four spacings of the lower half of the modes. The modes have Bose–Einstein statistics, and the structure is frozen at every temperature. Anharmonicity, the long free paths of sound waves, any electrons' heat and a film's interfaces are left out.", "known_error": "It usually reads low, and it failed its check on films. For about 55 bulk oxide glasses at room temperature, it gave a median 0.8 of the measured value, and 0.65 to 1.1 for eight in ten. About a quarter of those were measured as diffusivities, which we multiplied by our own heat capacities. For 19 oxide and nitride films the median was 0.8 too, but that range was 0.5 to 1.6, and it predicted the changes between one laboratory's films no better than assuming none. In–Zn and In–Ga–Zn oxides read 0.45 to 0.75, and no oxide of Hf or Zr could be checked. Other temperatures are nearly unchecked, and the cold values can be much lower still, as Si₃N₄'s was at 100 K.", "at_300_k_w_per_m_k": 0.968, "along_x_y_and_z_at_300_k_w_per_m_k": [0.945, 0.977, 0.983], "by_temperature_w_per_m_k": {"100 K": 0.449, "150 K": 0.645, "200 K": 0.79, "250 K": 0.894, "300 K": 0.968, "400 K": 1.06, "500 K": 1.11, "600 K": 1.14}}, "dielectric_response": {"method": "Perturbation theory in r²SCAN+rVV10 by our DFT code, on a shifted 2×2×2 mesh, with the ions' part from the harmonic modes at Γ. One soft mode can dominate that part in a cell.", "known_error": "These weren't themselves checked against measurements. In 356 oxide cells both constants were a median 2% above those of a method in VASP, whose static constant erred by about 25% against measured oxides. That one was 1.6 to 1.8 times too high for five of nine films with much La or Zr, and only 0.4 to 0.6 of the four highest measured constants, those of Nb₂O₅, SrTa₂O₆, LaLuO₃ and a bismuth borate.", "electronic_dielectric_constant": 4.41, "static_dielectric_constant": 22.5, "mean_born_charges_e": {"Al": 2.97, "Hf": 5.09, "O": -2.48, "Zr": 5.13}}, "notes_on_the_results": {"remarks": ["1 of the 6 melts showed Bragg peaks at first, and ended amorphous only when cooled again, faster."]}, "run_times": ["r²SCAN+rVV10 relaxation, perturbation theory with a field and Allen–Feldman sums in our DFT code (96 atoms): 555 s on 16 vCPUs (AMD EPYC)."]}